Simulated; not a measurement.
{"formula": "Nb3PdCu", "space_group": "I4mm", "property": "optical response and colour of a metal", "method": {"name": "r²SCAN", "program": "dft", "known_error": "In our tests on 21 metals, its reflectance near 633 nm missed the measured one by 4 percentage points in the median, but by 19 to 28 in copper, TiN and AuAl₂, and in an earlier test by 38 in VN."}, "notes": ["The spectrum is that of independent particles, without local fields or spin–orbit coupling. The free electrons' damping isn't calculated, but taken as 0.1 eV. The transitions between bands are smeared by 0.1 eV, and their lifetimes, which would smooth peaks and dips, are left out.", "A reflectance is a flat surface's at normal incidence, and the colour is that of its mirror reflection in daylight. They and ε are means over polarisations. The film is free-standing and has that mean ε, and the sunlight is AM1.5G. The sphere is far smaller than the wavelength, and a value for a range is a mean over photon energy.", "r²SCAN puts the filled d bands of Cu too high, so any transitions from them begin too low, in a true metal by some tenths of an eV.", "The lowest plasmon is taken as the first energy at which ε₁ rises through zero with an ε₂ under 2, or under 5 if that zero is sharp. The strongest peak of energy loss can lie far higher. Over 8 eV ε₁ often grazes zero, so the plasmon can be many eV wide, and another zero could have counted. Its energy hasn't been tested against measurement."], "structure": {"cell": {"a": 3.297, "c": 14.901}, "sites": [["Nb", "2a", 0, 0, 0], ["Nb", "2a", 0, 0, 0.2129], ["Nb", "2a", 0, 0, 0.6044], ["Pd", "2a", 0, 0, 0.8144], ["Cu", "2a", 0, 0, 0.4047]], "relaxed_in": "r²SCAN", "starting_structure": "a guess, made by putting other elements into a known structure and scaling its cell"}, "values": {"unscreened_plasma_energy_of_free_electrons_eV": 4.39, "least_unscreened_plasma_energy_over_polarisations_eV": 3.4, "polarisation_of_plasmon_and_onset": "across c", "lowest_plasmon_eV": 11.58, "interband_onset_eV": null, "reflectance_percent": {"450 nm": 58, "550 nm": 59, "633 nm": 58, "650 nm": 58}, "permittivity_at_633_nm": {"ε1": 3.9, "ε2": 30}, "interband_ε2": {"0.5 eV": 72, "0.75 eV": 57, "1 eV": 40, "1.25 eV": 32, "1.5 eV": 29, "2 eV": 29, "3 eV": 22, "5 eV": 12}, "colour_CIELAB": {"L*": 81, "a*": -1, "b*": 0, "C*": 1}, "sunlight_absorbed_by_an_opaque_piece_percent": 38, "daylight_through_a_10_nm_film_percent": 14, "width_of_hyperbolic_range_eV": 0.0, "absorption_of_a_small_sphere_in_water_um2_per_um3": {"400 to 700 nm": 10, "700 to 1350 nm": 4.0}, "mean_interband_ε2_from_800_to_2500_nm": 44}, "ground_state": {"method": "r²SCAN", "program": "dft", "energy_above_hull_meV_per_atom": 17, "magnetic_order": "none"}, "notes_on_the_results": {"notes": ["The free electrons' plasma energy is 4.39 eV (4.8 across c and 3.4 along c). The plasmon is given for light polarised across c, where the crystal conducts best. That polarisation's ε₁ first rises through zero at 1.83 eV, but with an ε₂ of 26 that is too damped to count as a plasmon. The lowest zero that is sharp, or has little loss, is the plasmon at 11.58 eV.", "For light polarised across c, the ε₂ of the transitions between bands is already over 1 at 0.3 eV, the lowest energy that is looked at, so no onset is given. A clear window, in which it stays under 1 just above the plasmon, is looked for only where the plasmon lies under 5 eV.", "At 633 nm, depending on the polarisation, it reflects 56% across c and 61% along c, a contrast of 5 points.", "The absorption of a small sphere of it in water has no strong, clear peak between 0.5 and 5 eV, but rises to 43 μm² per μm³ by 5 eV. The sphere's plasmon needs ε₁ near −3.5 and a small ε₂.", "From 1.13 eV to 1.83 eV, ε₁ is negative for one polarisation and positive for another, and that is the widest of several such stretches. But to count as hyperbolic it has to be larger in size than ε₂ in both, and no such range is 0.05 eV wide. Within that stretch it comes nearest at 1.24 eV, where ε is −7.3 + 40i across c and 7.3 + 20i along c."]}, "run_times": {"this_property": ["r²SCAN single point with independent-particle optics (5 atoms, 800 k-points, 400-point k-mesh for the optics, 84 bands, k·p interpolation between the k-points): 65 s on 4 vCPUs (AMD EPYC)."]}}